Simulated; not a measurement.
{"formula": "Ba", "space_group": "Im-3m", "property": "relaxed structure and ground state", "method": {"name": "r²SCAN0", "program": "dft", "in_general": "The crystal is relaxed with density functional theory in a plane-wave PAW code, using r²SCAN0, a hybrid of r²SCAN with a quarter of exact exchange, with spin. DFT starts from a learned potential's guess (PET-MAD or PET-OMat) where that lies near the starting structure, and from the starting structure too where the guess goes far. A few collinear magnetic orders are tried wherever a moment survives, and the relaxation keeps the starting symmetry unless such an order lowers it. All this is at 0 K, for perfectly ordered crystals, without zero-point energy, spin–orbit coupling, a Hubbard U or long-range dispersion forces. Here r²SCAN relaxes each crystal first and searches its magnetic orders. r²SCAN0 then relaxes it again on a coarser k-mesh, and its energy is corrected to the usual mesh by the change that r²SCAN shows between the two. In HSE06, where we tested it, that leaves an error of about 2 meV per atom in an insulator, and up to 20 in a metal. Where both functionals give a crystal no moments and a gap of over 0.15 eV, and r²SCAN shows that the coarser mesh displaces its structure, that is corrected in the same way."}, "notes": ["r²SCAN0 began from r²SCAN's result, and ran on a coarser k-mesh. Its energy is corrected to the usual mesh by the change that r²SCAN shows between the two, which in a metal leaves it uncertain by 5 to 20 meV per atom."], "structure": {"cell": {"a": 5.139}, "sites": [["Ba", "2a", 0, 0, 0]], "relaxed_in": "r²SCAN0", "starting_structure": "a measured one from the Crystallography Open Database", "before_relaxation": {"space_group": "Im-3m", "cell": {"a": 5.025}, "sites": [["Ba", "2a", 0, 0, 0]]}}, "values": {"volume_Å3_per_atom": 67.87, "density_g_per_cm3": 3.36, "formation_energy_eV_per_atom": 0.0, "band_gap_eV": 0.0, "magnetic_order": "none"}, "measured": ["Measured at 300 K: a = 5.025 Å (Wyckoff, Crystal Structures, volume 1, 1963; COD 9008529). The relaxed volume is 7.0% larger."], "notes_on_the_results": {"notes": ["Relaxed Ba: space group Im-3m, 1 atom in the primitive cell, 67.87 Å³ per atom, 3.36 g/cm³", "Neighbours: Ba has 14 Ba (8 at 4.45 and 6 at 5.14 Å).", "Formation energy: 0.000 eV per atom, from bcc Ba (space group Im-3m).", "Magnetism: no moments.", "r²SCAN had relaxed the crystal to 65.05 Å³ per atom.", "Band gap (r²SCAN0): none, so it is a metal."]}, "run_times": {"this_calculation": ["r²SCAN single point, 3 runs (1 atom): from 1 s (9×9×9 k-mesh) to 3 s (6×6×6 k-mesh, spin-polarised) on 4 vCPUs, summing to 6 s.", "r²SCAN relaxation, 2 runs (1 atom): 9 s (15×15×15 k-mesh, 4 steps) and 10 s (12×12×12 k-mesh, 6 steps) on 4 vCPUs (Intel Xeon).", "r²SCAN0 relaxation (1 atom, 9×9×9 k-mesh, 5 steps): 51 s on 16 vCPUs (AMD EPYC).", "Together these used 15 vCPU-minutes."]}}